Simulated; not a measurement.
{"material": "amorphous Ge₂₃In₁₈S₅₉", "family": "infrared chalcogenide glasses", "design": {"base": "S", "second": "Ge", "second_percent": 23, "third": "In", "third_percent": 18, "fourth": null, "fourth_percent": 0}, "nominal_atomic_percent": {"Ge": 23.0, "In": 18.0, "S": 59.0}, "method": "One cell of this glass, which learned potentials quenched from the melt and DFT then relaxed. One cell's values scatter about the glass's. The melts were cooled under a load, which was chosen to bring six trial glasses near their measured densities. So fast a quench leaves more disorder than a real glass has, and the composition may really crystallise or unmix. VASP then calculated the cells in r²SCAN+rVV10 at one k-point, without spin. A cell counts as relaxed if no force is over 0.15 eV/Å. A learned potential proposes how the ions follow a strain or a field, and directions in which it slides are pinned. That can leave one cell's modulus a fifth too high. The moduli are Voigt's averages, an upper bound. Neighbours are counted within 0.4 Å of the sum of their covalent radii but not across four-membered rings, and their means are over the atoms. The mean bond length averages each kind of bond's median. The formation energy is from the elements' crystals and molecules, whose runs had their own cutoff and k-meshes, with no correction. The electrons' responses are plain r²SCAN's. The spectrum is of independent electrons on a finer mesh, with the empty bands raised by HSE06's shift. Tauc's line is fitted where α is 100,000 to 400,000 per cm. The index is at 1550 nm, from that spectrum alone. The index leaves out the defects' absorption, below the Tauc gap or under 0.25 eV in r²SCAN. A nearly gapless cell's index can be a fifth from the others'.", "check_against_measurements": {"summary": "Against measurements on chalcogenide films and glasses, this method's mean error, and its root-mean-square error in a change, were: density 3% low and 4% (32 cases, and 1 with no value); Young's modulus 14% low and 20% (32 cases); index 7% high and 11% (18 cases); dielectric constant κ 4% high and 24% (8 cases, and 2 with no value); Tauc gap 22% low and 29% (27 cases). Over amorphous materials of all sorts, they were 1% high and 2% for 50 bond lengths, and 1% high and 13% for 53 coordination numbers. Between like materials the Tauc gap did no better than predicting no change. There were too few cases to judge dielectric constant κ. No formation energy or thermal conductivity was compared.", "properties": {"density": {"bar": "met", "least_change_taken_as_resolved": "10%"}, "Young's modulus": {"bar": "missed, with an error in a change of 20%, against a bar of 13% and 44% for predicting no change", "least_change_taken_as_resolved": "22%"}, "refractive index": {"bar": "missed, with an error in a change of 11%, against a bar of 3.5% and 22% for predicting no change", "least_change_taken_as_resolved": "13%"}, "mean bond length": {"bar": "missed, with an error in a change of 2.7% among films, against a bar of 2% and 22% for predicting no change", "least_change_taken_as_resolved": "4%"}, "mean coordination number": {"bar": "missed, with an error in a change of 13% (15% among films), against a bar of 10% and 69% for predicting no change", "least_change_taken_as_resolved": "17%"}}, "failed": {"Tauc gap, between like materials": "an error in a change of 29%, against a bar of 9% and 24% for predicting no change"}}, "atoms_in_the_cell": {"Ge": 23, "In": 18, "S": 59}, "density_g_per_cm3": 3.761, "youngs_modulus_gpa": 32.668, "mean_coordination": 3.02, "mean_bond_length_angstrom": 2.404, "formation_energy_ev_per_atom": -0.388, "bulk_modulus_gpa": 26.185, "shear_modulus_gpa": 12.642, "failures": [], "structure_from_the_learned_potential": {"cubic_cell_side_angstrom": 13.5, "positions_angstrom": {"Ge": [[11.616, 12.974, 11.58], [8.641, 4.154, 3.985], [5.958, 0.866, 5.651], [7.927, 4.614, 13.206], [7.174, 11.17, 0.506], [11.586, 11.351, 6.422], [4.265, 12.174, 8.38], [13.163, 8.454, 7.349], [8.494, 12.674, 5.475], [7.636, 3.355, 7.208], [7.411, 2.646, 10.723], [13.166, 13.225, 0.956], [6.551, 6.315, 5.782], [2.796, 6.147, 12.051], [10.565, 6.992, 12.342], [1.678, 2.806, 11.19], [3.452, 0.391, 5.723], [0.981, 5.782, 9.23], [0.813, 1.752, 13.325], [12.438, 9.177, 3.954], [2.677, 8.449, 1.898], [5.465, 13.276, 12.24], [4.42, 5.045, 8.266]], "In": [[12.57, 9.392, 0.689], [1.403, 4.839, 1.683], [7.119, 9.628, 7.621], [0.108, 2.426, 7.623], [1.337, 1.693, 3.49], [1.721, 6.372, 5.226], [11.605, 2.921, 2.422], [10.947, 3.206, 11.671], [4.72, 9.412, 11.1], [2.458, 10.595, 5.701], [5.896, 9.494, 3.5], [5.505, 6.032, 1.427], [7.991, 6.872, 10.012], [9.444, 7.328, 2.418], [5.145, 12.976, 2.65], [9.632, 13.335, 8.627], [10.456, 9.589, 10.219], [2.039, 12.741, 10.905]], "S": [[7.624, 12.146, 7.74], [2.134, 1.355, 9.562], [0.614, 11.266, 1.305], [4.465, 6.448, 6.409], [7.112, 7.939, 1.756], [5.752, 1.201, 10.488], [3.497, 8.945, 4.072], [11.503, 13.474, 6.999], [2.75, 12.793, 3.795], [7.95, 5.556, 7.417], [9.97, 5.858, 4.309], [0.981, 6.332, 13.289], [4.856, 10.664, 6.755], [11.038, 13.189, 0.206], [5.453, 1.724, 3.587], [6.073, 3.813, 0.725], [3.348, 6.156, 2.632], [1.811, 8.567, 7.146], [2.247, 2.312, 5.627], [2.139, 12.597, 7.217], [12.562, 3.245, 0.104], [12.419, 10.356, 8.309], [9.18, 2.949, 2.201], [2.38, 2.497, 1.316], [13.33, 11.674, 11.315], [7.035, 11.665, 3.886], [8.972, 2.634, 5.601], [2.936, 10.651, 9.86], [2.309, 7.27, 10.193], [0.036, 4.196, 10.514], [12.212, 8.505, 11.797], [3.5, 4.043, 11.655], [8.77, 8.282, 12.05], [5.521, 2.821, 7.191], [6.747, 0.088, 0.517], [5.892, 8.128, 9.296], [10.389, 5.464, 10.73], [6.368, 11.252, 11.622], [5.002, 10.746, 1.361], [9.767, 10.564, 5.572], [6.745, 4.779, 10.944], [12.56, 6.713, 8.587], [11.775, 1.283, 10.312], [6.496, 4.854, 4.071], [13.24, 11.091, 4.822], [11.029, 6.243, 0.819], [11.956, 7.782, 5.585], [8.719, 2.334, 12.51], [13.409, 4.145, 3.555], [2.082, 4.637, 7.71], [4.567, 7.369, 12.717], [12.611, 0.613, 3.022], [10.715, 9.622, 2.507], [9.748, 11.953, 10.79], [0.285, 8.034, 2.542], [9.336, 8.367, 8.415], [8.85, 2.44, 8.948], [7.389, 8.328, 5.357], [3.366, 13.263, 12.924]]}}, "structure_relaxed_by_dft": {"cubic_cell_side_angstrom": 13.545, "positions_angstrom": {"Ge": [[11.767, 12.979, 11.677], [8.539, 4.047, 4.135], [5.886, 0.911, 5.845], [8.273, 4.209, 0.582], [7.203, 11.295, 0.486], [11.726, 11.403, 6.374], [4.337, 12.279, 8.279], [13.127, 8.361, 7.232], [8.602, 12.639, 5.488], [7.532, 3.482, 7.41], [7.352, 3.069, 11.018], [13.506, 12.867, 1.154], [6.575, 6.386, 5.766], [2.689, 6.446, 12.014], [10.625, 7.042, 12.177], [1.741, 2.989, 11.359], [3.37, 0.396, 5.723], [0.963, 5.83, 9.21], [0.727, 1.607, 13.256], [12.508, 9.095, 3.923], [2.546, 8.416, 1.928], [5.481, 13.543, 12.389], [4.471, 5.193, 8.373]], "In": [[12.743, 8.664, 0.673], [1.277, 4.792, 1.598], [7.217, 9.696, 7.52], [0.135, 2.355, 7.765], [1.024, 1.852, 3.531], [1.982, 6.079, 5.161], [11.534, 2.723, 2.403], [11.021, 3.242, 11.725], [4.811, 9.726, 11.088], [2.489, 10.626, 5.6], [5.921, 9.448, 3.363], [5.406, 5.99, 1.013], [7.942, 7.017, 10.052], [9.419, 7.294, 2.39], [5.211, 12.983, 2.768], [9.769, 0.08, 8.655], [10.551, 9.696, 10.171], [2.068, 12.95, 10.854]], "S": [[7.81, 12.143, 7.743], [2.287, 1.595, 9.635], [0.644, 10.636, 1.061], [4.527, 6.618, 6.474], [7.087, 7.832, 1.626], [5.604, 1.668, 10.869], [3.56, 8.848, 4.047], [11.725, 13.49, 6.948], [2.817, 12.75, 3.836], [7.955, 5.672, 7.425], [10.036, 5.641, 4.165], [0.861, 6.456, 13.295], [4.851, 10.708, 6.664], [11.31, 13.108, 0.277], [5.551, 1.704, 3.733], [6.099, 3.648, 0.824], [3.349, 6.013, 2.474], [1.724, 8.471, 6.919], [2.214, 2.329, 5.599], [2.14, 12.659, 7.233], [12.56, 3.306, 0.158], [12.509, 10.304, 8.228], [8.992, 2.626, 2.414], [2.212, 2.432, 1.345], [13.482, 11.724, 11.186], [7.137, 11.623, 3.844], [8.86, 2.609, 5.842], [2.991, 10.828, 9.8], [2.176, 7.465, 10.112], [0.067, 4.313, 10.571], [12.285, 8.451, 11.599], [3.513, 4.395, 11.755], [8.849, 8.372, 12.062], [5.399, 2.972, 7.318], [6.764, 0.174, 0.653], [5.904, 8.344, 9.305], [10.327, 5.428, 10.694], [6.455, 11.605, 11.611], [5.019, 10.817, 1.318], [9.888, 10.633, 5.48], [6.679, 5.161, 11.229], [12.571, 6.564, 8.414], [11.926, 1.314, 10.439], [6.454, 4.856, 4.126], [13.372, 11.008, 4.741], [11.17, 6.405, 0.68], [11.736, 7.849, 5.57], [8.795, 2.341, 12.614], [13.285, 4.178, 3.538], [2.181, 4.655, 7.791], [4.389, 7.724, 12.76], [12.468, 0.55, 3.252], [10.859, 9.469, 2.42], [9.902, 12.023, 10.779], [0.378, 7.684, 2.902], [9.395, 8.371, 8.438], [8.672, 2.734, 9.203], [7.473, 8.342, 5.235], [3.377, 13.29, 12.978]]}}, "run_times": ["melt and quench on a learned NEP in LAMMPS, and an anneal on PET-MAD-S 1.6, 6 runs (100 atoms): 1,319 to 1,863 s each on 4 vCPUs (AMD EPYC).", "r²SCAN+rVV10 relaxation in VASP, 6 runs (100 atoms): 439 to 2,518 s each on 16 vCPUs (AMD EPYC, Intel Xeon).", "r²SCAN response to a field in VASP, 4 runs (100 atoms): 1,555 to 2,574 s each on 16 vCPUs (AMD EPYC).", "r²SCAN+rVV10 force constants in VASP, 4 runs (100 atoms): 553 to 654 s each on 16 vCPUs (AMD EPYC).", "r²SCAN+rVV10 elastic constants in VASP, 6 runs (100 atoms): 804 to 1,106 s each on 16 vCPUs (AMD EPYC, Intel Xeon).", "HSE06 levels in VASP, 4 runs (100 atoms): 120 to 153 s each on 16 vCPUs (AMD EPYC).", "r²SCAN optical spectrum in VASP, 4 runs (100 atoms): 430 to 544 s each on 16 vCPUs (AMD EPYC)."]}